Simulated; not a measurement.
{"formula": "CdS", "space_group": "R3m", "property": "orbital make-up of the electronic states", "method": {"name": "r²SCAN+rVV10, with Löwdin's projections of the states", "program": "our DFT code", "known_error": "In our tests on 61 crystals, our DFT code and VASP agreed within 0.05 eV on a centre and 1 point on a share nine times in ten, but another choice of orbitals often changes a share by 10 to 60% of itself, and typically moves a centre by 0.1 eV, or by 0.3 for an early metal's d and 0.7 for a metal's p."}, "notes": ["Our DFT code projects the states on free atoms' orbitals, made orthogonal by Löwdin's method, and our own script averages over energy, so counts and shares are approximate.", "A shell's centre is the mean energy of the middle 80% of its filled states, over all its element's atoms, and its marks are the means around their 10% and 90% points. Its count includes its share of the bonds, so a formally empty shell has one too.", "In our tests against measurement (in arXiv:1505.05245 and arXiv:2007.11150), r²SCAN put the d states of Zn and Cd 1.6 to 3.2 eV too high.", "Energies are from the valence-band top, and states are counted down to −17 eV. A shell may have gaps between its marks, so its centre is a mean and needn't be a level. Weight in a distant band can pull a mark far out, and the centre too.", "The shares of the highest filled and the lowest empty state are means over any states that are degenerate with them. Those within 0.3 eV can differ, since a flatter band nearby can outweigh that state.", "The remaining notes are on the crystal's structure and ground state.", "The gap in r²SCAN+rVV10 is typically 20 to 30% too narrow, by our tests."], "caution": "Some of these results are doubtful; see the notes after them.", "values": {"filled_shells": {"Cd 4d": {"electrons_per_atom": 10.0, "centre_eV": -7.55, "lower_mark_eV": -7.8, "upper_mark_eV": -6.9}, "S 3p": {"electrons_per_atom": 5.2, "centre_eV": -2.02, "lower_mark_eV": -4.9, "upper_mark_eV": -0.7}}, "shares_within_0.3_eV_of_the_valence_band_top_percent": {"S 3p": 91, "Cd 4d": 8, "the rest": 2}, "shares_within_0.3_eV_of_the_conduction_band_bottom_percent": {"S 3p": 8, "the rest": 92}, "shares_of_the_highest_filled_state_percent": {"S 3p": 91, "Cd 4d": 8, "the rest": 1}, "shares_of_the_lowest_empty_state_percent": {"the rest": 100}}, "structure": {"cell": {"a": 4.142, "c": 50.553}, "sites": [["Cd", "3a", 0, 0, 0], ["Cd", "3a", 0, 0, 0.1333], ["Cd", "3a", 0, 0, 0.2666], ["Cd", "3a", 0, 0, 0.4], ["Cd", "3a", 0, 0, 0.5333], ["S", "3a", 0, 0, 0.0502], ["S", "3a", 0, 0, 0.1835], ["S", "3a", 0, 0, 0.3168], ["S", "3a", 0, 0, 0.4502], ["S", "3a", 0, 0, 0.5835]], "relaxed_in": "r²SCAN+rVV10", "starting_structure": "a calculated one from the Alexandria database"}, "ground_state": {"method": "r²SCAN+rVV10", "program": "our DFT code", "energy_above_hull_meV_per_atom": 0, "magnetic_order": "none"}, "notes_on_the_results": {"notes": ["The rest of the states lies in shells that aren't named, such as most elements' outer s, or in no orbital, as between the atoms. At the conduction-band bottom it is so large that the named shells are a poor description. Most metals' empty p shells aren't projected on, so their neighbours' counts and shares take in part of that weight."]}, "run_times": {"this_property": ["Our DFT code, r²SCAN+rVV10 single point with density of states (10 atoms, 7×7×7 k-mesh, 16×16×16 k-mesh for the density of states): 69 s on 16 vCPUs (AMD EPYC)."]}}